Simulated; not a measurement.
{"formula": "Mg2CdZn2Te5", "space_group": "I-4m2", "property": "band gap under pressure", "method": {"name": "r²SCAN+rVV10, from cells of slightly less and more volume with the shape and atoms relaxed, at 0 K", "program": "dft", "known_error": "In our tests of r²SCAN on nine mostly stiff crystals without moments, the gap's dE/d ln V was on average 1.0 eV from the measured one and its dE/dP 7 meV per GPa, though a soft crystal's error per GPa can be many times that."}, "notes": ["The slopes leave out spin–orbit coupling, which can change them.", "The remaining notes are on the crystal's structure and ground state.", "The gap in r²SCAN+rVV10 is typically 20 to 30% too narrow, by our tests.", "With spin–orbit coupling a gap in r²SCAN+rVV10 is usually too narrow, so it needn't be nearer the real one than the gap without."], "structure": {"cell": {"a": 4.446, "c": 31.845}, "sites": [["Mg", "4e", 0, 0, 0.1979], ["Cd", "2a", 0, 0, 0], ["Zn", "4e", 0, 0, 0.4005], ["Te", "2c", 0, 0.5, 0.25], ["Te", "4f", 0, 0.5, 0.0538], ["Te", "4f", 0, 0.5, 0.6456]], "relaxed_in": "r²SCAN+rVV10", "starting_structure": "a calculated one, made by putting other elements into a structure from the Materials Project or the Crystallography Open Database and relaxing it with the learned potential PET-OMat"}, "values": {"gap_slope_with_pressure_meV_per_GPa": 85.1, "gap_slope_with_log_volume_eV": -3.75, "least_direct_gap_slope_with_log_volume_eV": -3.75, "hydrostatic_bulk_modulus_GPa": 44.0}, "ground_state": {"method": "r²SCAN+rVV10", "program": "dft", "energy_above_hull_meV_per_atom": 15, "band_gap_eV": 1.91, "band_gap_with_spin_orbit_eV": 1.65, "magnetic_order": "none"}, "notes_on_the_results": {"notes": ["With 2% less and more volume (steps of 0.02 in ln V), and the shape and atoms relaxed, the pressure changes by +0.92 and −0.84 GPa, which is a bulk modulus of 44.0 GPa. Each 1% of volume changes a by 0.35% and c by 0.29%.", "The r²SCAN+rVV10 gap changes by +75 meV when squeezed and by −75 meV when stretched, so dE/d ln V is −3.75 eV and dE/dP is 85.1 meV per GPa.", "The gap stays direct, so the least direct gap has nearly the same slope."]}, "run_times": {"this_property": ["r²SCAN+rVV10 relaxation in a fixed cell, 5 runs (10 atoms, 144 k-points): from 7 s (1 step) to 20 s (3 steps) on 16 vCPUs, summing to 71 s.", "r²SCAN+rVV10 single point with band energies, 3 runs (10 atoms, 25 k-points, bands at 34 k-points): 30 s each on 4 vCPUs (Intel Xeon), summing to 90 s.", "Together these used 25 vCPU-minutes."]}}